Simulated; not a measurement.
{"formula": "BaNb2O4", "space_group": "Pbcm", "property": "point defect", "of": {"defect": "S on O's site", "site": ["O", "4d", 0.4815, 0.6519, 0.25]}, "method": {"name": "r²SCAN supercell at one k-point, searched from several starting structures in PBEsol, relaxed in VASP, given its energies by single points in our DFT code, corrected for its size, and set against HSE06's band edges", "program": "VASP 6.6.1 for the supercells' structures, with our DFT code for their energies, our DFT code for the band edges and the permittivity, and pydefect 0.10.1 for the correction", "known_error": "This sort of defect wasn't checked systematically, but donors' levels deeper than 0.1 eV were 0.4 eV from measured ones on average, and anion vacancies' 0.6 eV; formation energies were 0.5 eV off for Schottky and Frenkel pairs, nearly all in halides, and a like calculation of neutral oxygen vacancies was 0.8 eV off. All those tests but the oxygen vacancies' had VASP's energies for the supercells, and not our DFT code's. The cells weren't relaxed again in our DFT code, which would usually change the energies only slightly."}, "notes": ["An electron that might trap itself beside it wasn't sought. Only the nearest neighbours are listed, so longer bonds may be left out."], "caution": "Some of these results are doubtful; see the notes after them.", "values": {"host_band_gap_eV": 1.46, "stable_charges": [0], "transition_levels": [], "formation_energy_with_fermi_level_at_valence_band_top_eV": {"0": 0.58}, "formation_energy_with_fermi_level_in_mid_gap_eV": 0.58, "growth_for_these_energies": {"favours_the_defect": "most", "chemical_potentials_from_elements_at_0_K_eV": {"S": -2.15, "O": -4.12}, "in_equilibrium_with": ["the phases into which the crystal would decompose, in its place", "solid Ba₂Nb₅O₉ from the Materials Project", "solid BaNbO₃ from the Materials Project", "solid BaS from the Materials Project", "solid Ba₁₃Nb₁₄O₄₂ from the Materials Project"]}}, "structure": {"cell": {"a": 5.12, "b": 13.248, "c": 5.907}, "sites": [["Ba", "4d", 0.2085, 0.0038, 0.25], ["Nb", "4c", 0.3481, 0.25, 0], ["Nb", "4d", 0.1533, 0.748, 0.25], ["O", "4d", 0.4815, 0.6519, 0.25], ["O", "4d", 0.4882, 0.8451, 0.25], ["O", "8e", 0.0127, 0.1513, 0.5045]], "relaxed_in": "r²SCAN", "starting_structure": "a guess, made by putting other elements into another crystal's structure, and relaxing or resizing it with learned potentials"}, "ground_state": {"method": "r²SCAN", "program": "our DFT code", "energy_above_hull_meV_per_atom": 44, "magnetic_order": "none"}, "notes_on_the_results": {"notes": ["Charges from +2 to −2 were calculated, in a supercell of 112 atoms whose images lie 11.8 Å apart. There, at one mean-value k-point, away from Γ, VASP relaxed 17 defect structures with PBEsol, and then, with r²SCAN, the best at each charge that the defect held. A relaxation stops, often at its first step in the second functional, once it is predicted to gain under 4 meV more in the first or 8 meV in the second, and that gain is counted. One that runs out of steps may have up to 50 meV left. The size correction (after Kumagai and Oba) uses a static permittivity of 10.6 to 15.6 by axis. Of three sites it is on the one that is lowest at a charge of 0, by 0.19 and 0.59 eV in PBEsol. Its other charges were started only there, and on another site its levels may differ.", "Aligned by the mean electrostatic potential, HSE06's valence-band top lies 0.26 eV below r²SCAN's, and its conduction-band bottom 0.31 eV above r²SCAN's, whose gap is 0.89 eV with the supercell's settings. Unless it is said below, a deep level stays put while those edges move, so its depth changes by that edge's shift.", "The formation energies and levels are from single points in our DFT code with r²SCAN, at the same k-point, on the structures that VASP relaxed: the perfect cell's and the defect's at a charge of 0. The elements' energies are our DFT code's too, as the chemical potentials are. The structures, the spins and the orbitals that decide which states count are VASP's. So are r²SCAN's own gap and band edges above.", "The defect is neutral at every Fermi level, with no level in the gap.", "At a charge of 0, it has 3 Nb at 2.40 to 2.56 Å, 1 Ba at 2.78 Å and 2 O at 2.93 Å, where O had 3 Nb at 2.11 to 2.15 Å, 1 Ba at 2.52 Å and 3 O at 2.56 to 2.94 Å (of which 1 O is now 3.04 Å away), and lies 0.6 Å off the site.", "These energies put the crystal 44 meV per atom above its competing phases of other formulas, so it is taken as level with them, which narrows the chemical potentials' range or fixes them.", "O₂ is taken as no richer than at 1000 K and 1 bar, and all else is at 0 K. The supercell's shape and volume were held, and the strain around this S reaches its images, so the formation energies may be too high or too low.", "The remaining notes are on the crystal's structure and ground state.", "At its size, the gap in r²SCAN is typically 20 to 40% too narrow, by our tests, and can be under half the real one."]}, "run_times": {"this_property": ["Our DFT code, r²SCAN single point (28 atoms, 24 k-points): 14 s on 4 vCPUs (Intel Xeon).", "Our DFT code, HSE06 single point with band energies (28 atoms, 36 k-points, bands at 1 k-point): 2.5 min on 32 vCPUs (Intel Xeon).", "Our DFT code, HSE06 single point (28 atoms, 36 k-points): 2.1 min on 32 vCPUs (Intel Xeon).", "Our DFT code, r²SCAN single point with band energies (28 atoms, 64 k-points, bands at 4 k-points): 37 s on 4 vCPUs (Intel Xeon).", "Our DFT code, r²SCAN DFPT Γ-point phonons, permittivity and Born charges with their ground state (28 atoms, 60 k-points, further k-points of its own for the field's response): 2.8 min on 16 vCPUs (AMD EPYC).", "pydefect, finite-size charge corrections, 12 runs: 2 to 3 s each on 4 vCPUs (AMD EPYC), summing to 29 s.", "Our DFT code, r²SCAN single point, 2 runs (112 atoms, 1 k-point): 1.7 to 1.8 min each on 4 vCPUs (Intel Xeon).", "Its runs, timed or not, include those on the perfect crystal, and any on an element, but not those behind its hull of competing phases."]}}